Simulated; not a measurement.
{"formula": "Na2S5", "space_group": "Pnma", "property": "refractive index and optical absorption", "method": {"name": "r²SCAN by independent particles, moved to HSE06's gap, without excitons, local fields, phonons or spin–orbit coupling", "program": "dft", "known_error": "In our tests on 54 crystals with direct gaps over 1.2 eV, it missed the refractive index measured below the gap by 3% on average, while Abbe numbers were about a quarter too high, and absorption near the edge was often only half the measured."}, "notes": ["Local fields, which are strong in a molecule or a molecular ion, would lower the index most along its bonds, and can halve the birefringence.", "The onsets share the error of HSE06's gap. In our tests on 150 semiconductors to which it gave 1 to 4 eV, HSE06 missed the measured gap by 0.3 eV on average, and was up to about 1 eV too narrow in ionic ones.", "Coordinates of k are in the reciprocal axes of the conventional cell.", "The remaining notes are on the crystal's structure and ground state.", "The gap in r²SCAN is typically 20 to 30% too narrow, by our tests."], "structure": {"cell": {"a": 7.689, "b": 14.558, "c": 5.806}, "sites": [["Na", "4a", 0, 0, 0], ["Na", "4c", 0.0542, 0.25, 0.2085], ["S", "4c", 0.3591, 0.25, 0.7252], ["S", "8d", 0.0424, 0.6342, 0.3877], ["S", "8d", 0.2031, 0.6027, 0.6617]], "relaxed_in": "r²SCAN", "starting_structure": "a measured one from the Crystallography Open Database"}, "values": {"refractive_index_at_long_wavelengths": 2.09, "electronic_permittivity": 4.36, "refractive_index_at_589_nm": 2.2, "refractive_index_at_589_nm_by_polarisation": {"along a": 2.0, "along b": 2.34, "along c": 2.24}, "birefringence_at_long_wavelengths": 0.263, "birefringence_at_589_nm": 0.342, "abbe_number": 11, "onset_of_direct_absorption_at_1_per_μm_eV": 2.91, "onset_above_band_gap_eV": 0.11, "onset_of_direct_absorption_at_10_per_μm_eV": 3.38, "direct_absorption_at_589_nm_per_μm": 0, "efficiency_of_an_ideal_solar_cell_0.5_μm_thick_by_direct_absorption_percent": 5.8}, "ground_state": {"method": "r²SCAN", "program": "dft", "energy_above_hull_meV_per_atom": 0, "magnetic_order": "none"}, "notes_on_the_results": {"notes": ["Every transition is moved up by 0.80 eV, which makes the least direct gap 2.81 eV, as in HSE06. That is also its band gap.", "The transition across r²SCAN's least direct gap, at a point near k = (0, 0, 0.3), is weak: its Kane energy 2|p|²/m is 0.07 eV, as a mean over polarisations (0.00 along a, 0.20 along b and 0.00 along c). No transition at that point up to 3.0 eV higher has a mean Kane energy of 1 eV.", "Some polarisation reaches 1 per μm at 2.83 eV, and at 3.07 eV all of them do, a spread of 0.23 eV. By axis, it is first reached at 3.07 eV along a, 2.83 eV along b and 2.92 eV along c.", "Up to 10 eV, the mean ε₂, smoothed, has 5 peaks, of which the lowest in energy and the most prominent are 2.6 at 3.7 eV, 3.7 at 5.1 eV, 4.4 at 6.6 eV and 8.2 at 9.5 eV.", "Sunlight (AM1.5G) offers 3.1 mA/cm² above the band gap of 2.80 eV, of which a film 500 nm thick on a mirror, with no reflection at its front, absorbs 2.5. With only the radiative loss of a perfect absorber with that gap, a film's efficiency would be 5.8%."]}, "run_times": {"this_property": ["HSE06 single point with band energies (28 atoms, 18 k-points, bands at 8 k-points): 40 s on 32 vCPUs (AMD EPYC).", "r²SCAN single point with independent-particle optics, 2 runs (28 atoms, 24 k-points): 33 s (1 k-point for the optics, 47 empty bands) and 13 min (120 empty bands) on 4 vCPUs (AMD EPYC).", "Together these used 77 vCPU-minutes."]}}